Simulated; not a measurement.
{"formula": "Rb2KAg3As2", "space_group": "R-3m", "property": "electric field gradients and quadrupole couplings", "method": {"name": "r²SCAN+rVV10", "program": "dft", "known_error": "In our tests on 74 crystals, 83 quadrupole couplings of various elements lay typically 10% from the measured ones, and within 25% four times in five, though small ones can be far off."}, "notes": ["The gradients are for atoms at rest. Vzz is the tensor's principal value of largest size. A coupling is the size of eQVzz/h, for the isotope's tabulated quadrupole moment Q (Stone, IAEA, INDC(NDS)-0833, 2021).", "The remaining notes are on the crystal's structure and ground state.", "The gap in r²SCAN+rVV10 is typically 20 to 30% too narrow, by our tests."], "structure": {"cell": {"a": 6.077, "c": 21.547}, "sites": [["Rb", "6c", 0, 0, 0.4093], ["K", "3a", 0, 0, 0], ["Ag", "9d", 0.5, 0, 0.5], ["As", "6c", 0, 0, 0.2525]], "relaxed_in": "r²SCAN+rVV10", "starting_structure": "a calculated one from the Open Quantum Materials Database"}, "values": {"sites": {"Rb": {"Vzz_1e21_V_per_m2": 2.58, "asymmetry": 0.0, "isotope": "87Rb", "quadrupole_coupling_size_MHz": 8.32, "highest_NQR_line_MHz": 4.16}, "K": {"Vzz_1e21_V_per_m2": -0.72, "asymmetry": 0.0, "isotope": "39K", "quadrupole_coupling_size_MHz": 1.05, "highest_NQR_line_MHz": 0.525}, "Ag": {"Vzz_1e21_V_per_m2": -19.5, "asymmetry": 0.21}, "As": {"Vzz_1e21_V_per_m2": 3.64, "asymmetry": 0.0, "Vzz_axis": "along c", "isotope": "75As", "quadrupole_coupling_size_MHz": 27.3, "highest_NQR_line_MHz": 13.7}}}, "ground_state": {"method": "r²SCAN+rVV10", "program": "dft", "energy_above_hull_meV_per_atom": 28, "magnetic_order": "none"}, "notes_on_the_results": {"notes": ["By Löwdin's projections, As's p orbital along the axis of Vzz holds 1.42 electrons, and the two across it 1.51 each on average. These counts move charge from anions to cations, so they compare only between sites with like neighbours, and to about 0.03 electron. In our tests an imbalance of under 0.2 electron followed the gradient poorly."]}, "run_times": {"this_property": ["r²SCAN+rVV10 single point with electric field gradients (8 atoms, 196 k-points): 29 s on 4 vCPUs (Intel Xeon).", "r²SCAN+rVV10 single point (8 atoms, 196 k-points): 39 s on 4 vCPUs (Intel Xeon).", "Together these used 4.5 vCPU-minutes."]}}